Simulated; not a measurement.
{"formula": "WMoSe4", "space_group": "P-6m2", "property": "point defect", "of": {"defect": "interstitial H"}, "method": {"name": "r²SCAN+rVV10 supercell at one k-point, searched from several starting structures in PBEsol, corrected for its size, and set against HSE06's band edges", "program": "VASP 6.6.1, with our DFT code for the band edges and the permittivity, and pydefect 0.10.1 for the correction", "known_error": "Hydrogen's levels were 0.07 eV from measured ones on average in eight semiconductors; formation energies were 0.5 eV off for Schottky and Frenkel pairs, nearly all in halides, and a like calculation of neutral oxygen vacancies was 0.8 eV off."}, "notes": ["Charges from +1 to −1 were calculated, in a supercell of 54 atoms whose images lie 9.9 Å apart. There, at one mean-value k-point, away from Γ, VASP relaxed 13 defect structures with PBEsol, and then, with r²SCAN+rVV10, the best at each charge that the defect held. A relaxation stops, often at its first step in the second functional, once it is predicted to gain under 4 meV more in the first or 8 meV in the second, and that gain is counted. One that runs out of steps may have up to 50 meV left. The size correction (after Kumagai and Oba) uses a static permittivity of 6.6 to 15.5 by axis.", "H₂ is taken as no richer than at 1000 K and 1 bar, and all else is at 0 K."], "caution": "Some of these results are doubtful; see the notes after them.", "values": {"host_band_gap_eV": 1.42, "stable_charges": [1, -1], "further_charges_may_be_stable": true, "transition_levels": [{"charges": "+1/-1", "above_valence_band_eV": 1.33, "below_conduction_band_eV": 0.09}], "formation_energy_with_fermi_level_at_valence_band_top_eV": {"+1": 0.9, "-1": 3.55}, "formation_energy_with_fermi_level_in_mid_gap_eV": 1.61, "growth_for_these_energies": {"favours_the_defect": "most", "chemical_potentials_from_elements_at_0_K_eV": {"H": -0.71}, "in_equilibrium_with": ["H₂ gas at 1000 K and 1 bar"]}}, "structure": {"cell": {"a": 3.302, "c": 13.122}, "sites": [["W", "1a", 0, 0, 0], ["Mo", "1d", "1/3", "2/3", 0.5], ["Se", "2g", 0, 0, 0.3736], ["Se", "2h", "1/3", "2/3", 0.1269]], "relaxed_in": "r²SCAN+rVV10", "starting_structure": "a calculated one from the Alexandria database"}, "ground_state": {"method": "r²SCAN+rVV10", "program": "our DFT code", "energy_above_hull_meV_per_atom": 1, "magnetic_order": "none"}, "notes_on_the_results": {"notes": ["Aligned by the mean electrostatic potential, HSE06's valence-band top lies 0.20 eV below r²SCAN+rVV10's, and its conduction-band bottom 0.20 eV above r²SCAN+rVV10's, whose gap is 1.02 eV with the supercell's settings. These values leave out spin–orbit coupling, which narrows the ground state's gap by 0.06 eV. Unless it is said below, a deep level stays put while those edges move, so its depth changes by that edge's shift.", "The level (+1/−1) takes more than one electron at once, but there the charge 0 lies 0.03 eV higher by a hydrogen-like estimate, so near that a negative U isn't shown.", "At a charge of +1, it has 3 W at 1.90 to 1.93 Å. At a charge of −1, it has 3 Se at 2.03 to 2.41 Å.", "The level (+1/−1) lies so near the conduction-band bottom that the charge −1 may not be stable. Only its likeliest places were calculated, so a lower one may have been missed. Only the nearest neighbours are listed, so longer bonds may be left out.", "The remaining notes are on the crystal's structure and ground state.", "At its size, the gap in r²SCAN+rVV10 is typically 20 to 40% too narrow, by our tests, and can be under half the real one."]}, "run_times": {"this_property": ["Our DFT code, r²SCAN single point, 2 runs (6 atoms): 7 s (98 k-points) and 10 s (363 k-points) on 4 vCPUs (AMD EPYC).", "Our DFT code, r²SCAN single point with band energies, 3 runs (6 atoms): from 7 s (98 k-points, bands at 70 k-points) to 16 s (98 k-points, bands at 18 k-points) on 4 vCPUs, summing to 30 s.", "Our DFT code, HSE06 single point with band energies (6 atoms, 128 k-points, bands at 2 k-points): 35 s on 16 vCPUs (AMD EPYC).", "Our DFT code, r²SCAN DFPT Γ-point phonons, permittivity and Born charges with their ground state (6 atoms, 300 k-points, further k-points of its own for the field's response): 34 s on 16 vCPUs (AMD EPYC).", "pydefect, finite-size charge corrections, 13 runs: 2 to 3 s each on 4 vCPUs (AMD EPYC), summing to 35 s.", "Its runs, timed or not, include those on the perfect crystal, and any on an element, but not those behind its hull of competing phases."]}}